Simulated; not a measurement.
{"formula": "RbNaZrTe3", "space_group": "C2/c", "property": "electric field gradients and quadrupole couplings", "method": {"name": "r²SCAN+rVV10", "program": "dft", "known_error": "In our tests on 74 crystals, 83 quadrupole couplings of various elements lay typically 10% from the measured ones, and within 25% four times in five, though small ones can be far off."}, "notes": ["The gradients are for atoms at rest. Vzz is the tensor's principal value of largest size. A coupling is the size of eQVzz/h, for the isotope's tabulated quadrupole moment Q (Stone, IAEA, INDC(NDS)-0833, 2021). A site's number counts its element's sites in the structure's order.", "Spin–orbit coupling is left out, which can move the gradients at and beside Te. In our tests it moved some heavy elements' by next to nothing, and Bi's in Bi₂Se₃ by over half.", "The remaining notes are on the crystal's structure and ground state.", "Without spin–orbit coupling, a narrow gap in r²SCAN+rVV10 of a compound of Sb, Te, Hg or Tl can be too wide as well as too narrow."], "caution": "Some of these results are doubtful; see the notes after them.", "structure": {"cell": {"a": 7.776, "b": 15.55, "c": 7.572, "beta": 104.45}, "sites": [["Rb", "4e", 0, 0.2504, 0.25], ["Na", "4e", 0, 0.5799, 0.25], ["Zr", "4e", 0, 0.9474, 0.25], ["Te", "4e", 0, 0.773, 0.25], ["Te", "8f", 0.2407, 0.0482, 0.5075]], "relaxed_in": "r²SCAN+rVV10", "starting_structure": "a calculated one, made by putting other elements into a structure from the Materials Project or the Crystallography Open Database and relaxing it with the learned potential PET-OMat"}, "values": {"sites": {"Rb": {"Vzz_1e21_V_per_m2": -1.82, "asymmetry": 0.59, "isotope": "87Rb", "quadrupole_coupling_size_MHz": 5.89, "highest_NQR_line_MHz": 3.11}, "Na": {"Vzz_1e21_V_per_m2": -0.43, "asymmetry": 0.08, "Vzz_axis": "along b (towards a neighbouring Te)", "isotope": "23Na", "quadrupole_coupling_size_MHz": 1.07, "highest_NQR_line_MHz": 0.536}, "Zr": {"Vzz_1e21_V_per_m2": 3.23, "asymmetry": 0.9, "isotope": "91Zr", "quadrupole_coupling_size_MHz": 13.7, "highest_NQR_line_MHz": 3.7}, "Te1": {"Vzz_1e21_V_per_m2": 4.15, "asymmetry": 0.85}, "Te2": {"Vzz_1e21_V_per_m2": -4.01, "asymmetry": 0.45}}}, "ground_state": {"method": "r²SCAN+rVV10", "program": "dft", "energy_above_hull_meV_per_atom": 43, "magnetic_order": "none"}, "notes_on_the_results": {"notes": ["Where the asymmetry is near 1, Vzz's sign and axis say little."]}, "run_times": {"this_property": ["r²SCAN+rVV10 single point with electric field gradients (12 atoms, 96 k-points): 12 s on 16 vCPUs (Intel Xeon)."]}}